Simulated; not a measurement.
{"material": "amorphous Hf₀.₉Ca₀.₁O₁.₉ on 4H-SiC", "family": "amorphous insulators on GaN and silicon carbide", "design": {"channel": "4H-SiC", "host": "Hf", "guest": "Ca", "share": 0.1, "nitrogen": 0}, "what": "one periodic stack of amorphous Hf₀.₉Ca₀.₁O₁.₉ and 4H-SiC(0001), with two interfaces", "formula": "Ca3Hf29C120H24O73Si120", "method": "Quenched from the melt with the learned potential PET-MAD, and partly relaxed in r²SCAN with the channel's inner planes held. The barriers use this stack's line-up, HSE06 edges for the channel, and dielectric-dependent PBE0 edges for the vibrating glass. The channel is two mirrored halves, whose backs are capped with hydrogen and face each other across a gap.", "check_against_measurements": {"summary": "Barriers for holes were compared with 18 photoemission values from three groups, mostly of simple oxides on GaN. A change of insulator within one group's values was 0.63 eV off, against 1.03 eV for predicting no change, but among the metal oxides alone it was hardly better than predicting no change. Barriers for electrons failed the same check (1.6 eV off, no better than no change), and oxynitrides, the interface's own dipole and the other properties are unchecked.", "properties": {"barrier for holes": {"bar": "missed, with an error in a change of 0.63 eV, where 0.5 was allowed and predicting no change gives 1.03", "least_change_taken_as_resolved": "0.65 eV"}}, "failed": {"barrier for electrons": "an error in a change of 1.63 eV, against a bar of 0.50 and 1.60 for predicting no change"}}, "known_limit": "Against 12 measured cases on GaN and SiC, ten of this method's conduction edges were within about 0.8 eV, as often high as low. MgO's was about 3 eV too low, and that of an oxide of Al and Ti 1.5 eV too high. So a change in the barrier for electrons between insulators was no better than predicting none.", "caveats": ["By our own rule, a cell is partly crystallised if its cations' strongest Bragg peak is over half a perfect crystal's. Glassy ones have 0.15 to 0.4 of it, and some lie between.", "The hybrid's gaps of these glasses can miss those of real films by about 2 eV either way. Silica's is 9.9 eV against a measured 8.9 (Afanas'ev and Stesmans, 2000), and MgO's barriers on GaN are 2.3 eV for holes and 0.1 for electrons, against a measured 1.2 and 2.8 (Supardan and colleagues, 2019)."], "against_photoemission": "This very pair wasn't compared. In the check's HfO₂ on 4H-SiC, the insulator's conduction edge over the channel's valence edge is 0.23 eV above one group's measured value, and the barrier for holes is 0.57 eV above one group's measured value. This design may miss by another amount.", "quench_ps": 13.8, "partly_crystallised": false, "strongest_bragg_peak_of_the_cations": 0.388, "barriers_ev": {"electrons": 0.832, "holes": 2.267}, "r2scan_gap_at_one_k_point_ev": 2.867, "largest_force_left_ev_angstrom": 0.118, "structure_from_learned_potential": {"lattice_angstrom": [[9.228, 5.328, 0.0], [-9.228, 5.328, 0.0], [0.0, 0.0, 43.765]], "sites_fractional": [["Si", 0.9985, 0.4998, 0.6272], ["Si", 0.1687, 0.8363, 0.6272], ["Si", 0.9986, 0.9973, 0.6269], ["Si", 0.1713, 0.3367, 0.6251], ["Si", 0.3373, 0.6705, 0.6274], ["Si", 0.3343, 0.1715, 0.6258], ["Si", 0.503, 0.5037, 0.625], ["Si", 0.6709, 0.84, 0.6248], ["Si", 0.5081, 0.0075, 0.6294], ["Si", 0.6652, 0.3369, 0.6246], ["Si", 0.8351, 0.6677, 0.6253], ["Si", 0.8382, 0.1706, 0.627], ["C", 0.1677, 0.6677, 0.6136], ["C", 0.338, 0.0039, 0.6137], ["C", 0.1658, 0.1661, 0.612], ["C", 0.3366, 0.5045, 0.6115], ["C", 0.5015, 0.8386, 0.6125], ["C", 0.4988, 0.3358, 0.6108], ["C", 0.6693, 0.6704, 0.6115], ["C", 0.8371, 0.005, 0.6116], ["C", 0.6707, 0.1702, 0.6127], ["C", 0.8348, 0.5015, 0.6112], ["C", 0.0024, 0.8341, 0.6117], ["C", 0.0027, 0.3363, 0.6123], ["Si", 0.1666, 0.6667, 0.5694], ["Si", 0.3345, 0.0005, 0.5695], ["Si", 0.1662, 0.1661, 0.5688], ["Si", 0.3339, 0.5011, 0.5685], ["Si", 0.4998, 0.8346, 0.5691], ["Si", 0.4994, 0.3336, 0.5681], ["Si", 0.667, 0.6672, 0.5684], ["Si", 0.8342, 0.0012, 0.5686], ["Si", 0.6672, 0.1666, 0.5691], ["Si", 0.834, 0.5003, 0.5684], ["Si", 0.0006, 0.8335, 0.5687], ["Si", 0.0, 0.3337, 0.5689], ["C", 0.1667, 0.5, 0.5544], ["C", 0.3333, 0.8333, 0.5544], ["C", 0.1667, 1.0, 0.5544], ["C", 0.3333, 0.3333, 0.5544], ["C", 0.5, 0.6667, 0.5544], ["C", 0.5, 0.1667, 0.5544], ["C", 0.6667, 0.5, 0.5544], ["C", 0.8333, 0.8333, 0.5544], ["C", 0.6667, 1.0, 0.5544], ["C", 0.8333, 0.3333, 0.5544], ["C", 0.0, 0.6667, 0.5544], ["C", 0.0, 0.1667, 0.5544], ["Si", 0.1667, 0.5, 0.5111], ["Si", 0.3333, 0.8333, 0.5111], ["Si", 0.1667, 1.0, 0.5111], ["Si", 0.3333, 0.3333, 0.5111], ["Si", 0.5, 0.6667, 0.5111], ["Si", 0.5, 0.1667, 0.5111], ["Si", 0.6667, 0.5, 0.5111], ["Si", 0.8333, 0.8333, 0.5111], ["Si", 0.6667, 1.0, 0.5111], ["Si", 0.8333, 0.3333, 0.5111], ["Si", 0.0, 0.6667, 0.5111], ["Si", 0.0, 0.1667, 0.5111], ["C", 0.1667, 0.6667, 0.4967], ["C", 0.3333, 0.0, 0.4967], ["C", 0.1667, 0.1667, 0.4967], ["C", 0.3333, 0.5, 0.4967], ["C", 0.5, 0.8333, 0.4967], ["C", 0.5, 0.3333, 0.4967], ["C", 0.6667, 0.6667, 0.4967], ["C", 0.8333, 0.0, 0.4967], ["C", 0.6667, 0.1667, 0.4967], ["C", 0.8333, 0.5, 0.4967], ["C", 0.0, 0.8333, 0.4967], ["C", 0.0, 0.3333, 0.4967], ["Si", 0.1667, 0.6667, 0.4536], ["Si", 0.3333, 0.0, 0.4536], ["Si", 0.1667, 0.1667, 0.4536], ["Si", 0.3333, 0.5, 0.4536], ["Si", 0.5, 0.8333, 0.4536], ["Si", 0.5, 0.3333, 0.4536], ["Si", 0.6667, 0.6667, 0.4536], ["Si", 0.8333, 0.0, 0.4536], ["Si", 0.6667, 0.1667, 0.4536], ["Si", 0.8333, 0.5, 0.4536], ["Si", 0.0, 0.8333, 0.4536], ["Si", 0.0, 0.3333, 0.4536], ["C", 1.0, 0.5, 0.4393], ["C", 0.1667, 0.8333, 0.4393], ["C", 0.0, 0.0, 0.4393], ["C", 0.1667, 0.3333, 0.4393], ["C", 0.3333, 0.6667, 0.4393], ["C", 0.3333, 0.1667, 0.4393], ["C", 0.5, 0.5, 0.4393], ["C", 0.6667, 0.8333, 0.4393], ["C", 0.5, 1.0, 0.4393], ["C", 0.6667, 0.3333, 0.4393], ["C", 0.8333, 0.6667, 0.4393], ["C", 0.8333, 0.1667, 0.4393], ["Si", 1.0, 0.5, 0.396], ["Si", 0.1667, 0.8333, 0.396], ["Si", 0.0, 0.0, 0.396], ["Si", 0.1667, 0.3333, 0.396], ["Si", 0.3333, 0.6667, 0.396], ["Si", 0.3333, 0.1667, 0.396], ["Si", 0.5, 0.5, 0.396], ["Si", 0.6667, 0.8333, 0.396], ["Si", 0.5, 1.0, 0.396], ["Si", 0.6667, 0.3333, 0.396], ["Si", 0.8333, 0.6667, 0.396], ["Si", 0.8333, 0.1667, 0.396], ["C", 0.1667, 0.6667, 0.3816], ["C", 0.3333, 0.0, 0.3816], ["C", 0.1667, 0.1667, 0.3816], ["C", 0.3333, 0.5, 0.3816], ["C", 0.5, 0.8333, 0.3816], ["C", 0.5, 0.3333, 0.3816], ["C", 0.6667, 0.6667, 0.3816], ["C", 0.8333, 0.0, 0.3816], ["C", 0.6667, 0.1667, 0.3816], ["C", 0.8333, 0.5, 0.3816], ["C", 0.0, 0.8333, 0.3816], ["C", 0.0, 0.3333, 0.3816], ["H", 0.1667, 0.6667, 0.3572], ["H", 0.3333, 0.0, 0.3572], ["H", 0.1667, 0.1667, 0.3572], ["H", 0.3333, 0.5, 0.3572], ["H", 0.5, 0.8333, 0.3572], ["H", 0.5, 0.3333, 0.3572], ["H", 0.6667, 0.6667, 0.3572], ["H", 0.8333, 0.0, 0.3572], ["H", 0.6667, 0.1667, 0.3572], ["H", 0.8333, 0.5, 0.3572], ["H", 0.0, 0.8333, 0.3572], ["H", 0.0, 0.3333, 0.3572], ["Si", 0.9973, 0.5055, 0.9997], ["Si", 0.1686, 0.8384, 0.0004], ["Si", 0.9966, 0.0005, 0.9996], ["Si", 0.1626, 0.3333, 0.9997], ["Si", 0.3272, 0.665, 0.9989], ["Si", 0.3277, 0.1702, 0.9989], ["Si", 0.4933, 0.4997, 0.0012], ["Si", 0.6639, 0.8344, 0.9995], ["Si", 0.4989, 0.0013, 0.9996], ["Si", 0.6608, 0.3357, 0.9984], ["Si", 0.8291, 0.666, 0.9994], ["Si", 0.8326, 0.1666, 0.9989], ["C", 0.1642, 0.6692, 0.0145], ["C", 0.3338, 0.0041, 0.0138], ["C", 0.1614, 0.1673, 0.0145], ["C", 0.3279, 0.4996, 0.0144], ["C", 0.4959, 0.8325, 0.0135], ["C", 0.4968, 0.3345, 0.0145], ["C", 0.6645, 0.6676, 0.0137], ["C", 0.8306, 0.0004, 0.0144], ["C", 0.6662, 0.1698, 0.0129], ["C", 0.8291, 0.5005, 0.0136], ["C", 0.9969, 0.8328, 0.0133], ["C", 0.997, 0.3363, 0.0132], ["Si", 0.1665, 0.6672, 0.0575], ["Si", 0.3337, 0.0008, 0.0572], ["Si", 0.1659, 0.167, 0.0574], ["Si", 0.332, 0.4996, 0.0575], ["Si", 0.4991, 0.8331, 0.0571], ["Si", 0.4995, 0.3332, 0.0574], ["Si", 0.6668, 0.667, 0.0573], ["Si", 0.8329, 0.0003, 0.0574], ["Si", 0.6667, 0.1675, 0.0569], ["Si", 0.8324, 0.5, 0.0572], ["Si", 0.9992, 0.833, 0.0572], ["Si", 0.9994, 0.3337, 0.0571], ["C", 0.1667, 0.5, 0.0718], ["C", 0.3333, 0.8333, 0.0718], ["C", 0.1667, 1.0, 0.0718], ["C", 0.3333, 0.3333, 0.0718], ["C", 0.5, 0.6667, 0.0718], ["C", 0.5, 0.1667, 0.0718], ["C", 0.6667, 0.5, 0.0718], ["C", 0.8333, 0.8333, 0.0718], ["C", 0.6667, 1.0, 0.0718], ["C", 0.8333, 0.3333, 0.0718], ["C", 0.0, 0.6667, 0.0718], ["C", 0.0, 0.1667, 0.0718], ["Si", 0.1667, 0.5, 0.1151], ["Si", 0.3333, 0.8333, 0.1151], ["Si", 0.1667, 1.0, 0.1151], ["Si", 0.3333, 0.3333, 0.1151], ["Si", 0.5, 0.6667, 0.1151], ["Si", 0.5, 0.1667, 0.1151], ["Si", 0.6667, 0.5, 0.1151], ["Si", 0.8333, 0.8333, 0.1151], ["Si", 0.6667, 1.0, 0.1151], ["Si", 0.8333, 0.3333, 0.1151], ["Si", 0.0, 0.6667, 0.1151], ["Si", 0.0, 0.1667, 0.1151], ["C", 0.1667, 0.6667, 0.1295], ["C", 0.3333, 0.0, 0.1295], ["C", 0.1667, 0.1667, 0.1295], ["C", 0.3333, 0.5, 0.1295], ["C", 0.5, 0.8333, 0.1295], ["C", 0.5, 0.3333, 0.1295], ["C", 0.6667, 0.6667, 0.1295], ["C", 0.8333, 0.0, 0.1295], ["C", 0.6667, 0.1667, 0.1295], ["C", 0.8333, 0.5, 0.1295], ["C", 0.0, 0.8333, 0.1295], ["C", 0.0, 0.3333, 0.1295], ["Si", 0.1667, 0.6667, 0.1726], ["Si", 0.3333, 0.0, 0.1726], ["Si", 0.1667, 0.1667, 0.1726], ["Si", 0.3333, 0.5, 0.1726], ["Si", 0.5, 0.8333, 0.1726], ["Si", 0.5, 0.3333, 0.1726], ["Si", 0.6667, 0.6667, 0.1726], ["Si", 0.8333, 0.0, 0.1726], ["Si", 0.6667, 0.1667, 0.1726], ["Si", 0.8333, 0.5, 0.1726], ["Si", 0.0, 0.8333, 0.1726], ["Si", 0.0, 0.3333, 0.1726], ["C", 1.0, 0.5, 0.1869], ["C", 0.1667, 0.8333, 0.1869], ["C", 0.0, 0.0, 0.1869], ["C", 0.1667, 0.3333, 0.1869], ["C", 0.3333, 0.6667, 0.1869], ["C", 0.3333, 0.1667, 0.1869], ["C", 0.5, 0.5, 0.1869], ["C", 0.6667, 0.8333, 0.1869], ["C", 0.5, 1.0, 0.1869], ["C", 0.6667, 0.3333, 0.1869], ["C", 0.8333, 0.6667, 0.1869], ["C", 0.8333, 0.1667, 0.1869], ["Si", 1.0, 0.5, 0.2301], ["Si", 0.1667, 0.8333, 0.2301], ["Si", 0.0, 0.0, 0.2301], ["Si", 0.1667, 0.3333, 0.2301], ["Si", 0.3333, 0.6667, 0.2301], ["Si", 0.3333, 0.1667, 0.2301], ["Si", 0.5, 0.5, 0.2301], ["Si", 0.6667, 0.8333, 0.2301], ["Si", 0.5, 1.0, 0.2301], ["Si", 0.6667, 0.3333, 0.2301], ["Si", 0.8333, 0.6667, 0.2301], ["Si", 0.8333, 0.1667, 0.2301], ["C", 0.1667, 0.6667, 0.2445], ["C", 0.3333, 0.0, 0.2445], ["C", 0.1667, 0.1667, 0.2445], ["C", 0.3333, 0.5, 0.2445], ["C", 0.5, 0.8333, 0.2445], ["C", 0.5, 0.3333, 0.2445], ["C", 0.6667, 0.6667, 0.2445], ["C", 0.8333, 0.0, 0.2445], ["C", 0.6667, 0.1667, 0.2445], ["C", 0.8333, 0.5, 0.2445], ["C", 0.0, 0.8333, 0.2445], ["C", 0.0, 0.3333, 0.2445], ["H", 0.1667, 0.6667, 0.269], ["H", 0.3333, 0.0, 0.269], ["H", 0.1667, 0.1667, 0.269], ["H", 0.3333, 0.5, 0.269], ["H", 0.5, 0.8333, 0.269], ["H", 0.5, 0.3333, 0.269], ["H", 0.6667, 0.6667, 0.269], ["H", 0.8333, 0.0, 0.269], ["H", 0.6667, 0.1667, 0.269], ["H", 0.8333, 0.5, 0.269], ["H", 0.0, 0.8333, 0.269], ["H", 0.0, 0.3333, 0.269], ["O", 0.9459, 0.915, 0.8476], ["Hf", 0.6206, 0.2759, 0.7518], ["Hf", 0.0356, 0.1554, 0.9317], ["O", 0.8402, 0.0157, 0.9053], ["Hf", 0.0426, 0.2707, 0.6968], ["Ca", 0.2103, 0.7091, 0.8192], ["O", 0.9955, 0.0025, 0.9623], ["Hf", 0.5303, 0.6624, 0.8119], ["O", 0.1708, 0.8435, 0.9626], ["O", 0.1085, 0.9819, 0.717], ["O", 0.5672, 0.8466, 0.7903], ["Hf", 0.4231, 0.3496, 0.698], ["O", 0.1097, 0.6349, 0.9083], ["O", 0.6467, 0.6572, 0.9046], ["O", 0.8906, 0.0529, 0.7854], ["O", 0.9858, 0.976, 0.6637], ["O", 0.5279, 0.3547, 0.9024], ["O", 0.6435, 0.7582, 0.8518], ["O", 0.4044, 0.5161, 0.7156], ["O", 0.6552, 0.3495, 0.6612], ["Hf", 0.4351, 0.8648, 0.7545], ["O", 0.4902, 0.5051, 0.9637], ["O", 0.1636, 0.2768, 0.78], ["O", 0.3574, 0.9165, 0.7911], ["O", 0.442, 0.1854, 0.7182], ["O", 0.4593, 0.2314, 0.7797], ["O", 0.3494, 0.6735, 0.6651], ["O", 0.6218, 0.0752, 0.7507], ["O", 0.2841, 0.5371, 0.8035], ["Ca", 0.4475, 0.1405, 0.9312], ["O", 0.713, 0.7267, 0.7127], ["O", 0.5567, 0.8623, 0.7163], ["Ca", 0.1663, 0.654, 0.7031], ["O", 0.7003, 0.0639, 0.8434], ["O", 0.8235, 0.6522, 0.9596], ["O", 0.836, 0.6609, 0.6628], ["O", 0.0962, 0.4296, 0.7245], ["O", 0.1522, 0.1333, 0.8998], ["Hf", 0.8046, 0.8374, 0.8825], ["Hf", 0.0413, 0.0763, 0.7535], ["Hf", 0.4617, 0.6607, 0.8823], ["O", 0.1733, 0.8439, 0.6649], ["O", 0.4083, 0.4843, 0.8475], ["O", 0.9719, 0.6516, 0.8093], ["O", 0.9464, 0.6552, 0.7137], ["O", 0.1355, 0.0113, 0.7852], ["O", 0.5292, 0.8527, 0.9029], ["O", 0.4818, 0.1445, 0.8436], ["O", 0.8351, 0.1523, 0.961], ["O", 0.3122, 0.882, 0.7223], ["Hf", 0.527, 0.6969, 0.6902], ["O", 0.0174, 0.2707, 0.8434], ["O", 0.2023, 0.2547, 0.7217], ["Hf", 0.2737, 0.4652, 0.7539], ["O", 0.3364, 0.1833, 0.6638], ["O", 0.6281, 0.4476, 0.7191], ["Hf", 0.8583, 0.2367, 0.8734], ["O", 0.6537, 0.1304, 0.8996], ["Hf", 0.0215, 0.7089, 0.9358], ["Hf", 0.9198, 0.82, 0.6982], ["O", 0.8922, 0.0872, 0.7192], ["Hf", 0.7239, 0.0639, 0.797], ["Hf", 0.8073, 0.4708, 0.6915], ["Hf", 0.5007, 0.9828, 0.8689], ["Hf", 0.7107, 0.6353, 0.755], ["O", 0.5015, 0.5571, 0.7706], ["O", 0.7519, 0.4814, 0.7694], ["Hf", 0.2852, 0.0103, 0.6961], ["O", 0.2698, 0.196, 0.8394], ["O", 0.6741, 0.8474, 0.6619], ["Hf", 0.6931, 0.0702, 0.7014], ["O", 0.6364, 0.4603, 0.8333], ["O", 0.6633, 0.8413, 0.9622], ["O", 0.1486, 0.3308, 0.9613], ["O", 0.7385, 0.7108, 0.8002], ["O", 0.292, 0.6587, 0.7508], ["O", 0.7501, 0.2653, 0.7922], ["O", 0.3026, 0.5066, 0.9038], ["Hf", 0.9623, 0.8353, 0.8058], ["O", 0.9961, 0.3094, 0.9098], ["Hf", 0.7986, 0.4516, 0.8154], ["Hf", 0.329, 0.0743, 0.807], ["O", 0.5146, 0.0082, 0.9617], ["Hf", 0.2014, 0.3377, 0.8244], ["Hf", 0.1478, 0.9754, 0.875], ["O", 0.6503, 0.3486, 0.9606], ["Hf", 0.4775, 0.3295, 0.8586], ["O", 0.4009, 0.7698, 0.8512], ["O", 0.3193, 0.177, 0.9628], ["O", 0.9052, 0.835, 0.756], ["O", 0.9831, 0.4897, 0.6652], ["O", 0.1797, 0.3392, 0.6622], ["O", 0.8485, 0.173, 0.6653], ["Hf", 0.6257, 0.5027, 0.9362], ["O", 0.5046, 0.5079, 0.6629], ["O", 0.3057, 0.6456, 0.9623], ["O", 0.3271, 0.9821, 0.8908], ["O", 0.9776, 0.8156, 0.9006], ["Hf", 0.1594, 0.5049, 0.9321], ["O", 0.8491, 0.3966, 0.8554], ["O", 0.762, 0.2833, 0.7133], ["Hf", 0.6645, 0.9933, 0.9359], ["O", 0.1717, 0.8971, 0.8344], ["O", 0.5289, 0.0256, 0.6673], ["O", 0.001, 0.5252, 0.9618]]}, "structure_after_r2scan": {"lattice_angstrom": [[9.228, 5.328, 0.0], [-9.228, 5.328, 0.0], [0.0, 0.0, 43.765]], "sites_fractional": [["Si", 0.0021, 0.4967, 0.6264], ["Si", 0.1699, 0.8341, 0.6272], ["Si", 0.9972, 0.9932, 0.6273], ["Si", 0.1687, 0.3325, 0.6262], ["Si", 0.3384, 0.667, 0.6278], ["Si", 0.3336, 0.1674, 0.6257], ["Si", 0.5043, 0.5046, 0.6244], ["Si", 0.6685, 0.8357, 0.6267], ["Si", 0.5056, 0.0034, 0.6289], ["Si", 0.6655, 0.3353, 0.6251], ["Si", 0.8368, 0.6656, 0.6259], ["Si", 0.8384, 0.1671, 0.6258], ["C", 0.1694, 0.6661, 0.6137], ["C", 0.3373, 0.0012, 0.6132], ["C", 0.1653, 0.1635, 0.6127], ["C", 0.3351, 0.5007, 0.6119], ["C", 0.5013, 0.8354, 0.6128], ["C", 0.4995, 0.3342, 0.6112], ["C", 0.6717, 0.6701, 0.6117], ["C", 0.8349, 0.9999, 0.6119], ["C", 0.6698, 0.1686, 0.613], ["C", 0.8356, 0.4987, 0.6118], ["C", 0.0032, 0.8316, 0.6119], ["C", 0.0028, 0.3331, 0.6116], ["Si", 0.1672, 0.6665, 0.5694], ["Si", 0.3342, 0.9999, 0.5693], ["Si", 0.1659, 0.1656, 0.5691], ["Si", 0.3333, 0.5003, 0.5688], ["Si", 0.4999, 0.8339, 0.5693], ["Si", 0.4995, 0.3333, 0.5683], ["Si", 0.6679, 0.6679, 0.5686], ["Si", 0.8335, 0.9997, 0.5688], ["Si", 0.6669, 0.1665, 0.5691], ["Si", 0.8339, 0.4997, 0.5686], ["Si", 0.0006, 0.833, 0.5689], ["Si", 0.0003, 0.3332, 0.5686], ["C", 0.1667, 0.5, 0.5544], ["C", 0.3333, 0.8333, 0.5544], ["C", 0.1667, 1.0, 0.5544], ["C", 0.3333, 0.3333, 0.5544], ["C", 0.5, 0.6667, 0.5544], ["C", 0.5, 0.1667, 0.5544], ["C", 0.6667, 0.5, 0.5544], ["C", 0.8333, 0.8333, 0.5544], ["C", 0.6667, 1.0, 0.5544], ["C", 0.8333, 0.3333, 0.5544], ["C", 0.0, 0.6667, 0.5544], ["C", 0.0, 0.1667, 0.5544], ["Si", 0.1667, 0.5, 0.5111], ["Si", 0.3333, 0.8333, 0.5111], ["Si", 0.1667, 1.0, 0.5111], ["Si", 0.3333, 0.3333, 0.5111], ["Si", 0.5, 0.6667, 0.5111], ["Si", 0.5, 0.1667, 0.5111], ["Si", 0.6667, 0.5, 0.5111], ["Si", 0.8333, 0.8333, 0.5111], ["Si", 0.6667, 1.0, 0.5111], ["Si", 0.8333, 0.3333, 0.5111], ["Si", 0.0, 0.6667, 0.5111], ["Si", 0.0, 0.1667, 0.5111], ["C", 0.1667, 0.6667, 0.4967], ["C", 0.3333, 0.0, 0.4967], ["C", 0.1667, 0.1667, 0.4967], ["C", 0.3333, 0.5, 0.4967], ["C", 0.5, 0.8333, 0.4967], ["C", 0.5, 0.3333, 0.4967], ["C", 0.6667, 0.6667, 0.4967], ["C", 0.8333, 0.0, 0.4967], ["C", 0.6667, 0.1667, 0.4967], ["C", 0.8333, 0.5, 0.4967], ["C", 0.0, 0.8333, 0.4967], ["C", 0.0, 0.3333, 0.4967], ["Si", 0.1667, 0.6667, 0.4536], ["Si", 0.3333, 0.0, 0.4536], ["Si", 0.1667, 0.1667, 0.4536], ["Si", 0.3333, 0.5, 0.4536], ["Si", 0.5, 0.8333, 0.4536], ["Si", 0.5, 0.3333, 0.4536], ["Si", 0.6667, 0.6667, 0.4536], ["Si", 0.8333, 0.0, 0.4536], ["Si", 0.6667, 0.1667, 0.4536], ["Si", 0.8333, 0.5, 0.4536], ["Si", 0.0, 0.8333, 0.4536], ["Si", 0.0, 0.3333, 0.4536], ["C", 1.0, 0.5, 0.4393], ["C", 0.1667, 0.8333, 0.4393], ["C", 0.0, 0.0, 0.4393], ["C", 0.1667, 0.3333, 0.4393], ["C", 0.3333, 0.6667, 0.4393], ["C", 0.3333, 0.1667, 0.4393], ["C", 0.5, 0.5, 0.4393], ["C", 0.6667, 0.8333, 0.4393], ["C", 0.5, 1.0, 0.4393], ["C", 0.6667, 0.3333, 0.4393], ["C", 0.8333, 0.6667, 0.4393], ["C", 0.8333, 0.1667, 0.4393], ["Si", 1.0, 0.5, 0.396], ["Si", 0.1667, 0.8333, 0.396], ["Si", 0.0, 0.0, 0.396], ["Si", 0.1667, 0.3333, 0.396], ["Si", 0.3333, 0.6667, 0.396], ["Si", 0.3333, 0.1667, 0.396], ["Si", 0.5, 0.5, 0.396], ["Si", 0.6667, 0.8333, 0.396], ["Si", 0.5, 1.0, 0.396], ["Si", 0.6667, 0.3333, 0.396], ["Si", 0.8333, 0.6667, 0.396], ["Si", 0.8333, 0.1667, 0.396], ["C", 0.1667, 0.6667, 0.3816], ["C", 0.3333, 0.0, 0.3816], ["C", 0.1667, 0.1667, 0.3816], ["C", 0.3333, 0.5, 0.3816], ["C", 0.5, 0.8333, 0.3816], ["C", 0.5, 0.3333, 0.3816], ["C", 0.6667, 0.6667, 0.3816], ["C", 0.8333, 0.0, 0.3816], ["C", 0.6667, 0.1667, 0.3816], ["C", 0.8333, 0.5, 0.3816], ["C", 0.0, 0.8333, 0.3816], ["C", 0.0, 0.3333, 0.3816], ["H", 0.1667, 0.6667, 0.3572], ["H", 0.3333, 0.0, 0.3572], ["H", 0.1667, 0.1667, 0.3572], ["H", 0.3333, 0.5, 0.3572], ["H", 0.5, 0.8333, 0.3572], ["H", 0.5, 0.3333, 0.3572], ["H", 0.6667, 0.6667, 0.3572], ["H", 0.8333, 0.0, 0.3572], ["H", 0.6667, 0.1667, 0.3572], ["H", 0.8333, 0.5, 0.3572], ["H", 0.0, 0.8333, 0.3572], ["H", 0.0, 0.3333, 0.3572], ["Si", 0.9979, 0.5025, 0.9999], ["Si", 0.1684, 0.8358, 0.0005], ["Si", 0.9967, 0.9987, 0.9999], ["Si", 0.1636, 0.3315, 0.0001], ["Si", 0.3281, 0.6633, 0.9993], ["Si", 0.3276, 0.168, 0.999], ["Si", 0.4944, 0.498, 0.0011], ["Si", 0.6647, 0.8326, 0.9998], ["Si", 0.5004, 0.9994, 0.9994], ["Si", 0.661, 0.3329, 0.9988], ["Si", 0.8292, 0.663, 0.9994], ["Si", 0.8335, 0.165, 0.9993], ["C", 0.1647, 0.6675, 0.0146], ["C", 0.3344, 0.0022, 0.0135], ["C", 0.162, 0.1655, 0.0146], ["C", 0.3293, 0.4982, 0.0144], ["C", 0.4966, 0.831, 0.0136], ["C", 0.4966, 0.3325, 0.0145], ["C", 0.665, 0.6658, 0.0137], ["C", 0.8311, 0.9987, 0.0146], ["C", 0.6666, 0.1679, 0.013], ["C", 0.8296, 0.4981, 0.0136], ["C", 0.9971, 0.8309, 0.0133], ["C", 0.9979, 0.3345, 0.0134], ["Si", 0.1665, 0.6669, 0.0574], ["Si", 0.3339, 0.0005, 0.0571], ["Si", 0.1659, 0.1667, 0.0574], ["Si", 0.3323, 0.4993, 0.0575], ["Si", 0.499, 0.8328, 0.0571], ["Si", 0.4993, 0.3328, 0.0573], ["Si", 0.6669, 0.6667, 0.0573], ["Si", 0.833, 0.9999, 0.0574], ["Si", 0.6667, 0.1671, 0.0569], ["Si", 0.8325, 0.4995, 0.0572], ["Si", 0.999, 0.8325, 0.0571], ["Si", 0.9995, 0.3334, 0.0571], ["C", 0.1667, 0.5, 0.0718], ["C", 0.3333, 0.8333, 0.0718], ["C", 0.1667, 1.0, 0.0718], ["C", 0.3333, 0.3333, 0.0718], ["C", 0.5, 0.6667, 0.0718], ["C", 0.5, 0.1667, 0.0718], ["C", 0.6667, 0.5, 0.0718], ["C", 0.8333, 0.8333, 0.0718], ["C", 0.6667, 1.0, 0.0718], ["C", 0.8333, 0.3333, 0.0718], ["C", 0.0, 0.6667, 0.0718], ["C", 0.0, 0.1667, 0.0718], ["Si", 0.1667, 0.5, 0.1151], ["Si", 0.3333, 0.8333, 0.1151], ["Si", 0.1667, 1.0, 0.1151], ["Si", 0.3333, 0.3333, 0.1151], ["Si", 0.5, 0.6667, 0.1151], ["Si", 0.5, 0.1667, 0.1151], ["Si", 0.6667, 0.5, 0.1151], ["Si", 0.8333, 0.8333, 0.1151], ["Si", 0.6667, 1.0, 0.1151], ["Si", 0.8333, 0.3333, 0.1151], ["Si", 0.0, 0.6667, 0.1151], ["Si", 0.0, 0.1667, 0.1151], ["C", 0.1667, 0.6667, 0.1295], ["C", 0.3333, 0.0, 0.1295], ["C", 0.1667, 0.1667, 0.1295], ["C", 0.3333, 0.5, 0.1295], ["C", 0.5, 0.8333, 0.1295], ["C", 0.5, 0.3333, 0.1295], ["C", 0.6667, 0.6667, 0.1295], ["C", 0.8333, 0.0, 0.1295], ["C", 0.6667, 0.1667, 0.1295], ["C", 0.8333, 0.5, 0.1295], ["C", 0.0, 0.8333, 0.1295], ["C", 0.0, 0.3333, 0.1295], ["Si", 0.1667, 0.6667, 0.1726], ["Si", 0.3333, 0.0, 0.1726], ["Si", 0.1667, 0.1667, 0.1726], ["Si", 0.3333, 0.5, 0.1726], ["Si", 0.5, 0.8333, 0.1726], ["Si", 0.5, 0.3333, 0.1726], ["Si", 0.6667, 0.6667, 0.1726], ["Si", 0.8333, 0.0, 0.1726], ["Si", 0.6667, 0.1667, 0.1726], ["Si", 0.8333, 0.5, 0.1726], ["Si", 0.0, 0.8333, 0.1726], ["Si", 0.0, 0.3333, 0.1726], ["C", 1.0, 0.5, 0.1869], ["C", 0.1667, 0.8333, 0.1869], ["C", 0.0, 0.0, 0.1869], ["C", 0.1667, 0.3333, 0.1869], ["C", 0.3333, 0.6667, 0.1869], ["C", 0.3333, 0.1667, 0.1869], ["C", 0.5, 0.5, 0.1869], ["C", 0.6667, 0.8333, 0.1869], ["C", 0.5, 1.0, 0.1869], ["C", 0.6667, 0.3333, 0.1869], ["C", 0.8333, 0.6667, 0.1869], ["C", 0.8333, 0.1667, 0.1869], ["Si", 1.0, 0.5, 0.2301], ["Si", 0.1667, 0.8333, 0.2301], ["Si", 0.0, 0.0, 0.2301], ["Si", 0.1667, 0.3333, 0.2301], ["Si", 0.3333, 0.6667, 0.2301], ["Si", 0.3333, 0.1667, 0.2301], ["Si", 0.5, 0.5, 0.2301], ["Si", 0.6667, 0.8333, 0.2301], ["Si", 0.5, 1.0, 0.2301], ["Si", 0.6667, 0.3333, 0.2301], ["Si", 0.8333, 0.6667, 0.2301], ["Si", 0.8333, 0.1667, 0.2301], ["C", 0.1667, 0.6667, 0.2445], ["C", 0.3333, 0.0, 0.2445], ["C", 0.1667, 0.1667, 0.2445], ["C", 0.3333, 0.5, 0.2445], ["C", 0.5, 0.8333, 0.2445], ["C", 0.5, 0.3333, 0.2445], ["C", 0.6667, 0.6667, 0.2445], ["C", 0.8333, 0.0, 0.2445], ["C", 0.6667, 0.1667, 0.2445], ["C", 0.8333, 0.5, 0.2445], ["C", 0.0, 0.8333, 0.2445], ["C", 0.0, 0.3333, 0.2445], ["H", 0.1667, 0.6667, 0.269], ["H", 0.3333, 0.0, 0.269], ["H", 0.1667, 0.1667, 0.269], ["H", 0.3333, 0.5, 0.269], ["H", 0.5, 0.8333, 0.269], ["H", 0.5, 0.3333, 0.269], ["H", 0.6667, 0.6667, 0.269], ["H", 0.8333, 0.0, 0.269], ["H", 0.6667, 0.1667, 0.269], ["H", 0.8333, 0.5, 0.269], ["H", 0.0, 0.8333, 0.269], ["H", 0.0, 0.3333, 0.269], ["O", 0.955, 0.9073, 0.848], ["Hf", 0.6417, 0.2678, 0.7525], ["Hf", 0.052, 0.1535, 0.9317], ["O", 0.8544, 0.0159, 0.9055], ["Hf", 0.0321, 0.2726, 0.6985], ["Ca", 0.2168, 0.6978, 0.821], ["O", 0.9965, 0.0005, 0.9626], ["Hf", 0.5436, 0.6502, 0.8109], ["O", 0.1696, 0.8382, 0.9626], ["O", 0.1201, 0.9796, 0.7162], ["O", 0.5752, 0.8357, 0.7907], ["Hf", 0.4859, 0.3495, 0.6917], ["O", 0.1142, 0.6304, 0.9086], ["O", 0.657, 0.6525, 0.9048], ["O", 0.9003, 0.0424, 0.7864], ["O", 0.9803, 0.9664, 0.664], ["O", 0.5301, 0.3462, 0.9015], ["O", 0.6536, 0.7478, 0.8511], ["O", 0.4186, 0.466, 0.7144], ["O", 0.6562, 0.3522, 0.6628], ["Hf", 0.4511, 0.854, 0.7537], ["O", 0.4935, 0.5016, 0.9635], ["O", 0.1805, 0.2653, 0.7805], ["O", 0.3548, 0.8924, 0.79], ["O", 0.4658, 0.1782, 0.717], ["O", 0.4753, 0.2153, 0.779], ["O", 0.3509, 0.6654, 0.6655], ["O", 0.6282, 0.064, 0.7532], ["O", 0.294, 0.5352, 0.7998], ["Ca", 0.4455, 0.1338, 0.9311], ["O", 0.7091, 0.7068, 0.7122], ["O", 0.579, 0.8673, 0.7164], ["Ca", 0.1817, 0.6545, 0.7015], ["O", 0.7122, 0.055, 0.8437], ["O", 0.8236, 0.6459, 0.9598], ["O", 0.844, 0.6548, 0.6635], ["O", 0.1062, 0.4395, 0.7267], ["O", 0.1693, 0.1278, 0.9002], ["Hf", 0.8119, 0.8337, 0.8829], ["Hf", 0.0453, 0.0676, 0.7527], ["Hf", 0.4724, 0.6548, 0.8817], ["O", 0.1793, 0.8415, 0.6651], ["O", 0.4161, 0.4776, 0.8464], ["O", 0.9798, 0.6444, 0.8111], ["O", 0.9608, 0.6542, 0.7136], ["O", 0.142, 0.9975, 0.7839], ["O", 0.5503, 0.8491, 0.9022], ["O", 0.4895, 0.1327, 0.8424], ["O", 0.8374, 0.1517, 0.9616], ["O", 0.3162, 0.8725, 0.7245], ["Hf", 0.5135, 0.6768, 0.6947], ["O", 0.0327, 0.27, 0.8436], ["O", 0.1711, 0.2422, 0.7243], ["Hf", 0.2833, 0.4427, 0.75], ["O", 0.3425, 0.1753, 0.6638], ["O", 0.6628, 0.4421, 0.72], ["Hf", 0.8706, 0.2284, 0.8736], ["O", 0.6622, 0.1264, 0.8997], ["Hf", 0.0222, 0.7005, 0.9363], ["Hf", 0.9233, 0.8175, 0.6988], ["O", 0.8885, 0.073, 0.7179], ["Hf", 0.7332, 0.0537, 0.7972], ["Hf", 0.8332, 0.4726, 0.6915], ["Hf", 0.5128, 0.9774, 0.8692], ["Hf", 0.7233, 0.6245, 0.7544], ["O", 0.5161, 0.5433, 0.7702], ["O", 0.7646, 0.4725, 0.7709], ["Hf", 0.2974, 0.0034, 0.6967], ["O", 0.2789, 0.1887, 0.8378], ["O", 0.6619, 0.8379, 0.6639], ["Hf", 0.6991, 0.0588, 0.6981], ["O", 0.6441, 0.45, 0.8328], ["O", 0.6662, 0.8398, 0.9626], ["O", 0.1526, 0.3288, 0.9618], ["O", 0.7532, 0.7057, 0.7993], ["O", 0.3636, 0.6534, 0.7353], ["O", 0.7692, 0.2593, 0.7928], ["O", 0.3148, 0.5066, 0.9049], ["Hf", 0.9735, 0.83, 0.8065], ["O", 0.0087, 0.3051, 0.9099], ["Hf", 0.81, 0.443, 0.8162], ["Hf", 0.3355, 0.0582, 0.8053], ["O", 0.5187, 0.0056, 0.9615], ["Hf", 0.2139, 0.3351, 0.8232], ["Hf", 0.1557, 0.9672, 0.8749], ["O", 0.6488, 0.3427, 0.961], ["Hf", 0.4836, 0.3171, 0.8575], ["O", 0.4069, 0.7637, 0.8525], ["O", 0.3166, 0.1722, 0.9626], ["O", 0.9093, 0.8283, 0.7527], ["O", 0.9958, 0.484, 0.6646], ["O", 0.1646, 0.3314, 0.6632], ["O", 0.8473, 0.1666, 0.6636], ["Hf", 0.6259, 0.4945, 0.9361], ["O", 0.5137, 0.5145, 0.6618], ["O", 0.3083, 0.6437, 0.9626], ["O", 0.3365, 0.975, 0.8905], ["O", 0.9844, 0.8114, 0.901], ["Hf", 0.1667, 0.5025, 0.9321], ["O", 0.8557, 0.3865, 0.8567], ["O", 0.7895, 0.2779, 0.7126], ["Hf", 0.6732, 0.9935, 0.9363], ["O", 0.1803, 0.8898, 0.8343], ["O", 0.5204, 0.0189, 0.6669], ["O", 0.0035, 0.5201, 0.962]]}, "definitions": "The barrier for holes is the channel's valence edge less the insulator's, and that for electrons is the insulator's conduction edge less the channel's. By our own rule, the glass's valence edge passes over one filled level for every 20 anions, which in oxides usually puts it 0.2 to 0.7 eV under the highest, and with nitrogen can put it further. Its conduction edge passes over up to as many empty levels that are spread over fewer than ten atoms.", "run_times": ["r²SCAN and HSE06 on the channel's crystal (8 atoms): 8 s on 16 vCPUs (Intel Xeon).", "melt, quench and vibrations of the glass with PET-MAD, 6 runs (99 atoms): 1,165 to 2,119 s each on 4 vCPUs (AMD EPYC, Intel Xeon).", "r²SCAN relaxation of the glass in the DFT code, 6 runs (99 atoms): 106 to 568 s each on 16 vCPUs (AMD EPYC, Intel Xeon).", "levels of the glass in the DFT code, once with HSE06 and twice with dielectric-dependent PBE0, 6 runs (99 atoms): 459 to 1,024 s each on 16 vCPUs (AMD EPYC, Intel Xeon).", "melt and quench of the insulator on the channel with PET-MAD, 10 runs (273 atoms): 563 to 1,640 s each on 16 vCPUs (AMD EPYC, Intel Xeon).", "r²SCAN relaxation of the stack in the DFT code, 10 runs (369 atoms): 246 to 694 s each on 16 vCPUs (AMD EPYC, Intel Xeon)."]}